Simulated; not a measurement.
{"formula": "V4OF11", "space_group": "P1", "property": "effective masses", "method": {"name": "r²SCAN+U without spin–orbit coupling or phonons, as the bare bands' conductivity masses, averaged over each edge's carriers at 300 K", "program": "The DFT code and BoltzTraP2 26.3.1"}, "notes": ["A carrier's mass is the harmonic mean over directions.", "The distance to the next band is the least at one k-point, among the states within 0.1 eV of the edge.", "A density-of-states mass is that of one band with both spins which would hold as many carriers.", "The moments are held in their order, which a real crystal may have lost at 300 K. Another order, even of nearly the same energy, can halve or double a heavy mass.", "Values are capped at 50 mₑ. A heavier mass is only rough, and the interpolation's noise can make it far too light.", "The calculated cell is nearly 2 copies of a smaller one. That folds the bands, so the next band can be the same one, brought from another wavevector.", "These masses can depend strongly on the U, and with the same U two codes differed by a quarter in one of our tests. Real carriers in such a crystal may hop as small polarons, which are left out.", "The remaining notes are on the crystal's structure and ground state.", "In our tests on five chlorides and bromides, the gap in r²SCAN with a U was up to 1.5 eV too narrow. We have tested no fluoride, whose gap may be several eV too narrow.", "r²SCAN+U can choose the wrong magnetic order, or give one to a crystal that really has none."], "caution": "Some of these results are doubtful; see the notes after them.", "structure": {"cell": {"a": 5.057, "b": 5.359, "c": 7.389, "alpha": 93.28, "beta": 90.02, "gamma": 90.48}, "sites": [["V", "1a", 0, 0, 0], ["V", "1a", -0.0017, 0.0002, 0.5007], ["V", "1a", 0.4717, 0.4816, 0.506], ["V", "1a", 0.5008, 0.5011, 0.0008], ["O", "1a", 0.222, 0.2933, 0.545], ["F", "1a", 0.108, 0.9891, 0.2499], ["F", "1a", 0.1914, 0.6834, 0.9418], ["F", "1a", 0.296, 0.7971, 0.5584], ["F", "1a", 0.3099, 0.1828, 0.9425], ["F", "1a", 0.389, 0.5013, 0.2496], ["F", "1a", 0.6133, 0.5055, 0.7508], ["F", "1a", 0.689, 0.8199, 0.057], ["F", "1a", 0.7057, 0.2017, 0.4402], ["F", "1a", 0.7839, 0.6939, 0.4513], ["F", "1a", 0.81, 0.3177, 0.0568], ["F", "1a", 0.887, 0.0044, 0.7498]], "relaxed_in": "r²SCAN+U (U = 1 eV on V)", "starting_structure": "a calculated one from the Materials Project"}, "values": {"electron_mass_mₑ": 13, "electron_masses_by_direction_mₑ": {"at 16° from [110]": 6.3, "at 20° from [1−10]": 16, "normal to the ab plane": "over 50"}, "electron_density_of_states_mass_mₑ": 6.5, "effective_density_of_conduction_states_at_300_K_per_cm3": 4.1e+20, "distance_to_the_next_conduction_band_of_its_spin_eV": 0.24, "distance_to_the_conduction_bottom_of_the_other_spin_eV": 1.08, "hole_mass_mₑ": 8.5, "hole_masses_by_direction_mₑ": {"at 20° from [1−10]": 5.2, "at 17° from [110]": 6.8, "normal to the ab plane": "over 50"}, "hole_density_of_states_mass_mₑ": 6.6, "effective_density_of_valence_states_at_300_K_per_cm3": 4.2e+20, "distance_to_the_next_valence_band_of_its_spin_eV": 0.13, "distance_to_the_valence_top_of_the_other_spin_eV": "over 3"}, "ground_state": {"method": "r²SCAN+U", "program": "dft", "energy_above_hull_meV_per_atom": 1, "magnetic_order": "ferromagnetic"}, "notes_on_the_results": {"notes": ["Electrons: 6.31 mₑ at 16° from [110], 15.9 at 20° from [1−10] and 90 normal to the ab plane, with a harmonic mean of 12.9. Their density-of-states mass, that of one band with both spins which would hold as many carriers as all their valleys do, is 6.47 mₑ. At the edge's own wavevector, the next band of its spin lies 0.31 eV higher. Among the states within 0.1 eV of the edge, that vertical distance falls to about 0.24 eV. The other spin's edge lies about 1.08 eV higher.", "Holes: 5.15 mₑ at 20° from [1−10], 6.84 at 17° from [110] and 71 normal to the ab plane, with a harmonic mean of 8.46. Their density-of-states mass, that of one band with both spins which would hold as many carriers as all their valleys do, is 6.58 mₑ. At the edge's own wavevector, the next band of its spin lies 0.18 eV lower. Among the states within 0.1 eV of the edge, that vertical distance falls to about 0.13 eV. The other spin's edge lies about 3.01 eV lower.", "The gap of these bands, 1.09 eV, is well under HSE06's, 2.76, but HSE06 can overstate the gaps of such compounds, so either may be the nearer."], "on_the_method": {"known_error": "We have no test on magnets or on bands as narrow as its electrons' and holes', whose masses depend strongly on the functional and the U, and whose real carriers often hop as small polarons."}}, "run_times": {"this_property": ["r²SCAN+U single point with band energies, 5 runs (16 atoms, 192 k-points, spin-polarised): from 36 s (bands at 78 k-points) to 1.7 min (bands at 320 k-points) on 16 vCPUs (AMD EPYC), summing to 5.5 min.", "BoltzTraP2, band interpolation and Boltzmann transport (16 atoms, 9 bands, 476 irreducible k-points): 10 s on 4 vCPUs (AMD EPYC).", "Together these used 89 vCPU-minutes."]}}